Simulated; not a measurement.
{"formula": "PtO2", "space_group": "R-3m", "property": "Bader charges", "method": {"name": "r²SCAN+rVV10, with Bader's analysis of the density", "program": "our DFT code", "known_error": "In our tests on over 100 crystals, our DFT code's and VASP's mean charges of an element differed by 0.01 e in the median, and by about 0.3 e at most, in perchlorates, where our DFT code's match a calculation with all the electrons."}, "notes": ["A Bader charge is not an oxidation state: in a salt it's usually smaller, and in an alloy it also counts how the atoms share the space.", "Our own script averages the atoms' charges, and gives any maximum of the density on a bond between two like atoms of a non-metal or metalloid to those atoms.", "The values leave out spin–orbit coupling.", "The remaining notes are on the crystal's structure and ground state.", "In our tests on compounds of Rh, Ir, Pd, Pt or Au with oxygen or a halogen, the gap in r²SCAN+rVV10 was typically 30 to 50% narrower than HSE06's, which may itself be too wide."], "values": {"mean_charges_e": {"Pt": 1.59, "O": -0.8}, "mean_basin_volumes_Å3": {"Pt": 14.1, "O": 13.1}}, "structure": {"cell": {"a": 3.109, "c": 14.504}, "sites": [["Pt", "3a", 0, 0, 0], ["O", "6c", 0, 0, 0.3983]], "relaxed_in": "r²SCAN+rVV10", "starting_structure": "a calculated one from the Alexandria database"}, "ground_state": {"method": "r²SCAN+rVV10", "program": "our DFT code", "energy_above_hull_meV_per_atom": 116, "magnetic_order": "none"}, "notes_on_the_results": {"notes": ["The remaining notes are on the crystal's structure and ground state.", "The crystal lies 116 meV per atom above another structure of this formula, a measured one (COD 1530633) in space group Pnnm."]}, "run_times": {"this_property": ["Our DFT code, r²SCAN+rVV10 single point with Bader charges (3 atoms, 864 k-points): 3 s on 4 vCPUs (AMD EPYC)."]}}